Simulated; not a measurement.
{"formula": "Hf5Co4Ru", "space_group": "P4/mmm", "property": "magnetocrystalline anisotropy and orbital moments", "method": {"name": "r²SCAN with spin–orbit coupling, in the projected form, by second variation, summed by tetrahedra", "program": "dft", "known_error": "On 20 ferromagnetic metals in our tests, given their measured structures and orders, it had the measured easy direction for 16 and the anisotropy constant within a factor of two for 10, but another order can reverse its sign. r²SCAN has no unique form for spins that can tilt. On 60 random magnets with small cells, in the DFT code but with smearing, older PAW data and coarser k-meshes, the spin–orbit part in its multicollinear form, which we trust less, differed from the projected form's by a median of 21%, and had the other sign for 6. In the projected form, second variation came within 10% of self-consistent runs for 56 of the 58 of those that had both."}, "notes": ["With so heavy an element, second variation can be a third off a self-consistent result.", "The anisotropy is for 0 K, and includes the dipolar energy. We haven't tested the orbital moments against measurements.", "An element's sites are numbered as they come in the structure.", "The remaining notes are on the crystal's structure and ground state.", "r²SCAN puts the magnetic metals Cr, Fe and Co too low in energy beside many of their compounds, so one that has been made can seem unstable, most of all where that element is among its competing phases.", "r²SCAN can give a metal moments that are too large, or that the real one lacks, and can choose the wrong order."], "caution": "Some of these results are doubtful; see the notes after them.", "structure": {"cell": {"a": 3.183, "c": 15.916}, "sites": [["Hf", "1a", 0, 0, 0], ["Hf", "2g", 0, 0, 0.1988], ["Hf", "2g", 0, 0, 0.3972], ["Co", "2h", 0.5, 0.5, 0.0988], ["Co", "2h", 0.5, 0.5, 0.2982], ["Ru", "1d", 0.5, 0.5, 0.5]], "relaxed_in": "r²SCAN", "starting_structure": "a calculated one from the Alexandria database"}, "values": {"anisotropy_constant_MJ_per_m3": -0.078, "anisotropy_energy_meV_per_magnetic_atom": -0.02, "easy_plane_at_right_angles_to": "c", "direction_is_clear_of_the_k_point_error": false, "spin_magnetisation_T": 0.29, "orbital_moments_μB": {"spins along c": {"Hf1": -0.014, "Hf2": -0.013, "Hf3": -0.005, "Co1": 0.069, "Co2": 0.067, "Ru": -0.001}, "spins along a": {"Hf1": -0.015, "Hf2": -0.011, "Hf3": -0.008, "Co1": 0.067, "Co2": 0.065, "Ru": 0.007}}}, "ground_state": {"method": "r²SCAN", "program": "dft", "energy_above_hull_meV_per_atom": 8, "magnetic_order": "ferromagnetic"}, "notes_on_the_results": {"notes": ["Spin–orbit coupling is added to the collinear state by second variation. In r²SCAN the spin moments within atomic spheres are Hf1 −0.19, Hf2 −0.17, Hf3 −0.09, Co1 1.46, Co2 1.46, Ru 0.04 μB.", "The spins come out lying in the plane at right angles to c. Along c they cost 0.0197 meV per magnetic atom more, so K = −0.078 MJ/m³, to within about 0.133 from the k-points and how they are summed. K is too near its error, so which direction is easier isn't settled.", "In meV per magnetic atom, the energy along a less that along c is made of +0.021 from spin–orbit coupling in second variation with smearing, −0.038 from removing the smearing and −0.003 from the dipolar fields between the atoms (without a sample's shape). Half the change in each element's spin–orbit energy is Hf +0.068, Co −0.012, Ru −0.005. That splits what two elements cause together equally between them, and would add up to the first part if second order were exact. Here the shares add up to +0.052, which is far from it, so they are at best a rough guide to which element causes the anisotropy.", "Orbital moments are means over a site's atoms, projected on orthogonalised (Löwdin) atomic orbitals, in second variation, and positive where parallel to the atom's spin.", "The anisotropy field 2|K|/M would be 0.68 T, but no field, magnetic hardness or energy product is given as a value, since K's sign isn't settled.", "The dipolar part is summed over the spin density of the run without spin–orbit coupling. It leaves out each atom's field on itself, taking an atom to be all the points that lie nearest to it.", "In its projected form, r²SCAN sees the spin density only along the direction that is being tested, so a tilt of the spins away from that direction has no exchange field.", "By the DFT code's own check, second variation's spin–orbit part may be off even in sign, through terms of higher order in the coupling or too coarse a k-mesh.", "The finest k-mesh has 7,776 points. The directions' energies are summed on it by tetrahedra, which have no smearing but converge more slowly with the k-mesh. The density, the spin and orbital moments and the elements' shares have a Gaussian smearing of 0.1 eV. The PAW data and the cutoff, of 561 eV, are the defaults of the DFT code."]}, "run_times": {"this_property": ["r²SCAN single point (10 atoms, 288 k-points, spin-polarised): 64 s on 4 vCPUs (Intel Xeon).", "NumPy and SciPy, dipolar sum over the spin density: 7 s on 4 vCPUs (Intel Xeon).", "r²SCAN single point with force-theorem magnetic anisotropy, continued from the converged state, 2 runs (10 atoms, 288 k-points, spin-polarised): 7.8 min (2,304-point k-mesh for the non-self-consistent bands) and 15 min (7,776-point k-mesh for the non-self-consistent bands) on 4 vCPUs (Intel Xeon).", "Together these used 95 vCPU-minutes."]}}